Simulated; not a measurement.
{"formula": "ZrNi8Au3", "space_group": "R3m", "property": "plasma frequency and Fermi velocity", "method": {"name": "r²SCAN", "program": "The DFT code and BoltzTraP2 26.3.1", "known_error": "In our tests on 28 metals, its plasma frequencies missed the measured ones by 13% in the median and were mostly too high, most of all in the magnets Fe and FeSn, at 1.7 and 2.6 times the measured."}, "notes": ["BoltzTraP2 interpolated the bands from 1030 irreducible k-points. The sums over the Fermi surface are at 300 K, without spin–orbit coupling. The plasma frequency is Drude's, unscreened. All electrons are taken to have one mean free path λ, which isn't calculated. Correlations that make electrons heavier are left out.", "These are the figures of the magnetic order that is given, and can change much with that order.", "The remaining notes are on the crystal's structure and ground state.", "r²SCAN can give a metal moments that are too large, or that the real one lacks, and can choose the wrong order."], "values": {"plasma_frequency_eV": 3.03, "rms_fermi_velocity_1e5_m_per_s": 2.55, "resistivity_times_mean_free_path_1e-16_ohm_m2": 15.6, "lowest_plasma_frequency_eV": 2.02, "highest_plasma_frequency_eV": 3.42, "resistivity_times_mean_free_path_along_best_axis_1e-16_ohm_m2": 12.6, "resistivity_times_mean_free_path_along_worst_axis_1e-16_ohm_m2": 29.7, "spin_polarisation_of_current_percent": 0}, "structure": {"cell": {"a": 4.789, "c": 23.363}, "sites": [["Zr", "3a", 0, 0, 0], ["Ni", "3a", 0, 0, 0.1871], ["Ni", "3a", 0, 0, 0.6876], ["Ni", "9b", 0.1667, 0.8333, 0.2705], ["Ni", "9b", 0.1663, 0.8337, 0.7706], ["Au", "3a", 0, 0, 0.3746], ["Au", "3a", 0, 0, 0.5005], ["Au", "3a", 0, 0, 0.875]], "relaxed_in": "r²SCAN", "starting_structure": "a calculated one from the Alexandria database"}, "ground_state": {"method": "r²SCAN", "program": "dft", "energy_above_hull_meV_per_atom": 95, "magnetic_order": "ferromagnetic"}, "notes_on_the_results": {"notes": ["The plasma frequency is 3.42 eV in the ab plane and 2.02 along c, with a root mean square of 3.03.", "The resistivity times λ is 12.6 × 10⁻¹⁶ Ω m² in the ab plane and 29.7 along c, with a harmonic mean of 15.6.", "The mean plasma frequency is 2.14 eV for the majority spin and 2.14 eV for the minority spin, which add in squares. In these sums the two spins have 0.17 and 0.53 states per eV and atom, with root-mean-square velocities of 3.67 and 2.07 × 10⁵ m/s. With one relaxation time, the current's spin polarisation is 0%."]}, "run_times": {"this_property": ["r²SCAN single point with band energies, 9 runs (12 atoms, 784 k-points, spin-polarised): from 44 s (bands at 58 k-points) to 2.8 min (bands at 344 k-points) on 16 vCPUs (Intel Xeon), summing to 16 min.", "BoltzTraP2, band interpolation and Boltzmann transport, 4 runs (12 atoms): from 5 s (20 bands, 58 irreducible k-points) to 19 s (21 bands, 1,030 irreducible k-points) on 4 vCPUs (AMD EPYC), summing to 40 s.", "Together these used 4.2 vCPU-hours."]}}